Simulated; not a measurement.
{"formula": "Ga4SnO7", "space_group": "Pmn2_1", "property": "dielectric response", "method": {"name": "r²SCAN perturbation theory, at 0 K", "program": "dft", "known_error": "In our tests against measurements, in r²SCAN, electronic permittivities of main-group and closed-shell compounds were typically 4% too high (65 crystals), and static ones under 20 were 4% off (85, mostly measured at room temperature)."}, "notes": ["The indices and the reflectance, at normal incidence, hold well below the gap and above the vibrations, and the polarisability is by Clausius and Mossotti's relation. A single permittivity is a mean over directions, and the single index and the reflectance follow from the mean electronic permittivity. The principal indices are listed lowest first, and the birefringence is their spread.", "Tensors have x along a and y in the plane of a and b, and a Born tensor is that of the atom at its site's listed position, with a row for each direction of the field. An element's sites are numbered in the structure's order.", "The listed frequencies are harmonic, at Γ and transverse, with each degenerate set given once. Stability away from Γ wasn't calculated.", "The static permittivity is for a cell that keeps its shape, so it leaves out any part from a piezoelectric strain.", "The values leave out spin–orbit coupling.", "The remaining notes are on the crystal's structure and ground state.", "The gap in r²SCAN is typically 20 to 30% too narrow, by our tests."], "values": {"static_permittivity": 8.49, "electronic_permittivity": 3.54, "ionic_permittivity": 4.95, "refractive_index": 1.88, "principal_refractive_indices": [1.852, 1.89, 1.903], "birefringence": 0.051, "reflectance_below_the_gap": 0.094, "electronic_polarisability_Å3_per_formula_unit": 19.1, "static_permittivity_tensor": [[8.48, 0, 0], [0, 10.3, 0], [0, 0, 6.74]], "electronic_permittivity_tensor": [[3.62, 0, 0], [0, 3.57, 0], [0, 0, 3.43]], "born_charges_e": [{"site": "Ga1", "mean": 2.84, "tensor": [[2.68, 0.06, -0.33], [-0.11, 3.05, -0.08], [0.02, 0.03, 2.77]]}, {"site": "Ga2", "mean": 2.81, "tensor": [[3.01, -0.1, -0.31], [-0.23, 2.56, 0.12], [0, 0.14, 2.86]]}, {"site": "Sn", "mean": 2.6, "tensor": [[2.69, 0, 0], [0, 2.79, -0.04], [0, 0, 2.32]]}, {"site": "O1", "mean": -2.03, "tensor": [[-2.15, 0, 0], [0, -2.44, -0.88], [0, -0.62, -1.5]]}, {"site": "O2", "mean": -2.06, "tensor": [[-2.43, -0.2, 0.86], [-0.06, -2.26, 0.5], [0.52, 0.38, -1.5]]}, {"site": "O3", "mean": -1.84, "tensor": [[-1.77, -0.18, 0.43], [-0.12, -1.53, 0.24], [0.3, 0.25, -2.21]]}, {"site": "O4", "mean": -2.03, "tensor": [[-1.76, -0.36, -0.33], [-0.28, -2.0, 0.16], [-0.39, 0.15, -2.33]]}], "infrared_active_frequencies_cm-1": [64, 72, 79, 105, 108, 110, 117, 130, 136, 141, 147, 153, 165, 167, 195, 201, 214, 219, 241, 243, 253, 256, 264, 273, 285, 286, 297, 307, 314, 342, 355, 508, 512, 516, 522, 538, 541, 585, 590, 593, 604, 609, 619, 634, 670, 674, 679, 696, 706, 812, 814, 834], "permittivity_that_each_adds": [0.03, 0.0, 0.01, 0.36, 0.05, 0.44, 0.04, 0.01, 0.12, 0.47, 0.0, 0.15, 0.01, 0.09, 0.05, 0.04, 0.33, 0.0, 0.03, 0.01, 0.13, 0.11, 0.11, 0.44, 0.01, 0.07, 0.04, 0.0, 0.0, 0.1, 0.04, 0.15, 0.05, 0.1, 0.31, 0.05, 0.26, 0.2, 0.01, 0.05, 0.17, 0.01, 0.1, 0.11, 0.0, 0.0, 0.01, 0.0, 0.01, 0.04, 0.03, 0.0], "other_optical_frequencies_cm-1": [36, 97, 118, 130, 153, 173, 209, 245, 281, 304, 514, 567, 601, 617, 663, 714, 809], "highest_polar_longitudinal_frequency_cm-1": 839}, "structure": {"cell": {"a": 12.953, "b": 5.329, "c": 5.065}, "sites": [["Ga", "4b", 0.1195, 0.1704, 0], ["Ga", "4b", 0.2441, 0.681, 0.0185], ["Sn", "2a", 0, 0.6689, 0.3467], ["O", "2a", 0, 0.329, 0.1061], ["O", "4b", 0.1188, 0.8344, 0.0965], ["O", "4b", 0.1425, 0.1784, 0.651], ["O", "4b", 0.2253, 0.3591, 0.1608]], "relaxed_in": "r²SCAN", "starting_structure": "a calculated one from the Alexandria database"}, "ground_state": {"method": "r²SCAN", "program": "dft", "energy_above_hull_meV_per_atom": 95, "magnetic_order": "none"}, "notes_on_the_results": {"notes": ["Of the 4.95 that the ions add to the mean permittivity, 0.47 comes from the vibration at 141 cm⁻¹ (kinetic energy 84% O and 10% Ga), 0.44 from that at 273 cm⁻¹ (84% O and 13% Ga) and 0.44 from that at 110 cm⁻¹ (43% Ga, 37% Sn and 20% O). The lowest vibration that adds 0.1 or more is at 105 cm⁻¹ (45% Sn, 37% Ga and 18% O), and adds 0.36. The polar vibrations' mean frequency, weighted by what each adds and taken over inverse squares, is 183 cm⁻¹. That leaves out those under 105 cm⁻¹, which together add only 0.04.", "The lowest optical vibration's kinetic energy is 59% Ga, 21% O and 20% Sn, and the highest one's 89% O and 11% Ga."]}, "run_times": {"this_property": ["r²SCAN DFPT Γ-point phonons, permittivity and Born charges with their ground state (24 atoms, 36 k-points, further k-points of its own for the field's response): 2.2 min on 16 vCPUs (AMD EPYC)."]}}